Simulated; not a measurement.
{"formula": "Mg2Zn3", "space_group": "Fdd2", "property": "relaxed structure and formation energy", "method": {"name": "r²SCAN", "program": "dft", "known_error": "On alloys and other crystals with few anions or none in our tests, it missed measured formation enthalpies by 0.05 eV per atom and volumes by 1.5% on average. Its competing phases and elements may have used any of our builds. Put on one zero, their energies agreed within 0.13 meV per atom in nine of ten, but about one magnetic run in fifty ended in another state."}, "notes": ["A learned potential took the relaxation's first steps, and DFT finished it. No distortion of lower symmetry was looked for, except any that an order of spins or orbitals brings, so the crystal may be unstable against one.", "The hull is built from a list of measured and predicted phases of these elements, in the same method. Most of those were relaxed by a learned potential and then loosely by DFT, which in a few left the potential's cell as it was.", "The states at the Fermi level are averaged over about 0.1 eV.", "A label such as Zn1 counts that element's sites, in the structure's order.", "The formation energy is relative to hcp Mg and hcp Zn."], "values": {"formation_energy_eV_per_atom": -0.063, "energy_above_hull_meV_per_atom": 86, "cohesive_energy_eV_per_atom": 1.63, "band_gap_eV": 0.0, "states_at_fermi_level_per_eV_per_atom": 0.32, "unenhanced_sommerfeld_coefficient_mJ_per_K2_per_mol_of_atoms": 0.75, "density_g_per_cm3": 4.65, "volume_Å3_per_atom": 17.49, "magnetic_order": "none", "dimensions_of_bonding": 3, "is_polar": true, "nearest_neighbours_Å": {"Zn–Zn": 2.47, "Mg–Zn": 2.78}, "neighbours": {"Mg": "10 Zn at 2.78 to 3.42 Å and 5 Mg (2 at 3.31, 1 at 3.42 and 2 at 3.44 Å)", "Zn1": "4 Zn (2 at 2.47 and 2 at 2.58 Å) and 6 Mg (2 at 2.88, 2 at 3.01 and 2 at 3.22 Å)", "Zn2": "4 Zn (1 at 2.47, 1 at 2.58 and 2 at 2.59 Å) and 6 Mg at 2.78 to 3.02 Å"}, "lowest_mixture_of_other_formulas": [{"formula": "MgZn2", "space_group": "P6_3/mmc", "share_of_atoms": 0.9, "formation_energy_eV_per_atom": -0.165, "structure_is_from": "the Materials Project"}, {"formula": "Mg", "share_of_atoms": 0.1}], "energy_above_that_mixture_meV_per_atom": 86}, "structure": {"cell": {"a": 8.913, "b": 14.844, "c": 5.288}, "sites": [["Mg", "16b", 0.0762, 0.201, 0], ["Zn", "8a", 0, 0, 0.1893], ["Zn", "16b", 0.0719, 0.1247, 0.5055]], "relaxed_in": "r²SCAN", "before_relaxation": {"source": "a calculated one from the Alexandria database", "space_group": "Fdd2", "cell": {"a": 8.683, "b": 16.294, "c": 5.192}, "sites": [["Mg", "16b", 0.0795, 0.2079, 0], ["Zn", "8a", 0, 0, 0.2162], ["Zn", "16b", 0.0743, 0.1258, 0.5057]]}}, "notes_on_the_results": {"notes": ["Another structure of this formula, one from Alexandria in space group Cmce, lies 36 meV per atom below the crystal. That structure has a formation energy of −0.099 eV per atom and 17.4 Å³ per atom, and is listed with 10 atoms in its primitive cell. On its own mesh of k-points, that structure's gap is zero in r²SCAN.", "No lower state came from starting with parallel spins."]}, "run_times": {"relaxation_and_ground_state": ["The learned potential PET-MAD, first guess at the structure, which DFT may not use (10 atoms): 16 s on 4 vCPUs (Intel Xeon).", "r²SCAN single point, 5 runs (10 atoms): from 10 s (192 k-points, light settings) to 34 s (192 k-points, spin-polarised, light settings) on 4 vCPUs (Intel Xeon), summing to 1.9 min.", "r²SCAN relaxation, 2 runs (10 atoms): 14 s (240 k-points, 5 steps) and 58 s (480 k-points, 15 steps) on 16 vCPUs (Intel Xeon).", "r²SCAN single point with band energies (10 atoms, 288 k-points, bands at 229 k-points): 30 s on 16 vCPUs (Intel Xeon).", "Together these used 36 vCPU-minutes."]}}